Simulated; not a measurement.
{"formula": "Sr2MgAg4Zn3", "space_group": "P-4m2", "property": "relaxed structure and formation energy", "method": {"name": "r²SCAN", "program": "dft", "known_error": "On alloys and other crystals with few anions or none in our tests, it missed measured formation enthalpies by 0.05 eV per atom and volumes by 1.5% on average. Its competing phases and elements may have used any of our builds. Put on one zero, their energies agreed within 0.13 meV per atom in nine of ten, but about one magnetic run in fifty ended in another state."}, "notes": ["A learned potential took the relaxation's first steps, and DFT finished it. No distortion of lower symmetry was looked for, except any that an order of spins or orbitals brings, so the crystal may be unstable against one.", "The hull is built from a list of measured and predicted phases of these elements, in the same method. Most of those were relaxed by a learned potential and then loosely by DFT, which in a few left the potential's cell as it was.", "In our tests the cohesive energies of 22 transition metals missed by 0.4 eV per atom on average, and a compound carries its elements' errors in proportion.", "The states at the Fermi level are averaged over about 0.1 eV.", "A label such as Ag1 counts that element's sites, in the structure's order.", "The formation energy is relative to fcc Sr (ferromagnetic in r²SCAN, unlike the real metal; the moments lower that metal by about 8 meV per Sr atom), hcp Mg, fcc Ag and hcp Zn.", "Our list of phases has no other structure of this formula, so none was compared."], "values": {"formation_energy_eV_per_atom": -0.207, "energy_above_hull_meV_per_atom": 51, "cohesive_energy_eV_per_atom": 2.33, "band_gap_eV": 0.0, "states_at_fermi_level_per_eV_per_atom": 0.44, "unenhanced_sommerfeld_coefficient_mJ_per_K2_per_mol_of_atoms": 1.05, "density_g_per_cm3": 6.15, "volume_Å3_per_atom": 22.35, "magnetic_order": "none", "dimensions_of_bonding": 3, "is_polar": false, "nearest_neighbours_Å": {"Ag–Zn": 2.63, "Mg–Ag": 2.75, "Sr–Zn": 3.39}, "neighbours": {"Sr": "6 Zn (4 at 3.39 and 2 at 3.70 Å), 8 Ag (4 at 3.41 and 4 at 3.51 Å) and 2 Mg at 3.70 Å", "Mg": "4 Ag at 2.75 Å, 4 Zn at 3.14 Å and 4 Sr at 3.70 Å [distorted cuboctahedron]", "Ag1 and Ag2": "4 Zn at 2.64 Å, 4 Ag at 3.14 Å and 4 Sr at 3.51 Å [distorted cuboctahedron]", "Ag3": "3 Zn (1 at 2.63 and 2 at 2.75 Å), 2 Mg at 2.75 Å and 4 Sr at 3.41 Å", "Zn1": "4 Ag at 2.75 Å, 4 Mg at 3.14 Å and 4 Sr at 3.70 Å [distorted cuboctahedron]", "Zn2": "5 Ag (1 at 2.63 and 4 at 2.64 Å) and 4 Sr at 3.39 Å"}, "lowest_mixture_of_other_formulas": [{"formula": "SrAg2", "space_group": "Imma", "share_of_atoms": 0.45, "formation_energy_eV_per_atom": -0.287, "structure_is_from": "the Materials Project"}, {"formula": "SrZn5", "space_group": "Pnma", "share_of_atoms": 0.261, "formation_energy_eV_per_atom": -0.26, "structure_is_from": "the Materials Project"}, {"formula": "MgAg", "space_group": "Pm-3m", "share_of_atoms": 0.2, "formation_energy_eV_per_atom": -0.211, "structure_is_from": "the Materials Project"}, {"formula": "Sr4Zn51", "space_group": "R-3", "share_of_atoms": 0.089, "formation_energy_eV_per_atom": -0.219, "structure_is_from": "the Materials Project"}], "energy_above_that_mixture_meV_per_atom": 51}, "structure": {"cell": {"a": 4.435, "c": 11.358}, "sites": [["Sr", "2g", 0, 0.5, 0.2606], ["Mg", "1a", 0, 0, 0], ["Ag", "1c", 0.5, 0.5, 0.5], ["Ag", "1d", 0, 0, 0.5], ["Ag", "2g", 0, 0.5, 0.8573], ["Zn", "1b", 0.5, 0.5, 0], ["Zn", "2g", 0, 0.5, 0.6261]], "relaxed_in": "r²SCAN", "before_relaxation": {"source": "a calculated one from the Alexandria database", "space_group": "P-4m2", "cell": {"a": 4.582, "c": 11.009}, "sites": [["Sr", "2g", 0, 0.5, 0.2607], ["Mg", "1a", 0, 0, 0], ["Ag", "1c", 0.5, 0.5, 0.5], ["Ag", "1d", 0, 0, 0.5], ["Ag", "2g", 0, 0.5, 0.8617], ["Zn", "1b", 0.5, 0.5, 0], ["Zn", "2g", 0, 0.5, 0.6243]]}}, "notes_on_the_results": {"notes": ["No lower state came from starting with parallel spins."]}, "run_times": {"relaxation_and_ground_state": ["The learned potential PET-MAD, first guess at the structure, which DFT may not use (10 atoms): 14 s on 4 vCPUs (AMD EPYC).", "r²SCAN single point, 5 runs (10 atoms): from 12 s (144 k-points, light settings) to 23 s (144 k-points, spin-polarised, light settings) on 4 vCPUs (AMD EPYC), summing to 97 s.", "r²SCAN relaxation (10 atoms, 196 k-points, 5 steps): 16 s on 16 vCPUs (AMD EPYC).", "r²SCAN single point with band energies (10 atoms, 196 k-points, bands at 121 k-points): 17 s on 16 vCPUs (AMD EPYC).", "Together these used 16 vCPU-minutes."]}}